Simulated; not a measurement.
{"formula": "Cs6H3ClF2", "space_group": "C2/m", "property": "orbital make-up of the electronic states", "method": {"name": "r²SCAN+rVV10, with Löwdin's projections of the states", "program": "our DFT code", "known_error": "In our tests on 61 crystals, our DFT code and VASP agreed within 0.05 eV on a centre and 1 point on a share nine times in ten, but another choice of orbitals often changes a share by 10 to 60% of itself, and typically moves a centre by 0.1 eV, or by 0.3 for an early metal's d and 0.7 for a metal's p."}, "notes": ["Our DFT code projects the states on free atoms' orbitals, made orthogonal by Löwdin's method, and our own script averages over energy, so counts and shares are approximate.", "A shell's centre is the mean energy of the middle 80% of its filled states, over all its element's atoms, and its marks are the means around their 10% and 90% points. Its count includes its share of the bonds, so a formally empty shell has one too.", "What a shell has below the lowest energy that is counted, as in the 2s bands of N, O and F, is left out, so its count can be short.", "Energies are from the valence-band top, and states are counted down to −12 eV, or −17 for Cs 5p. A shell may have gaps between its marks, so its centre is a mean and needn't be a level. Weight in a distant band can pull a mark far out, and the centre too.", "The shares of the highest filled and the lowest empty state are means over any states that are degenerate with them. Those within 0.3 eV can differ, since a flatter band nearby can outweigh that state.", "The empty d shell of Cs isn't projected on, so the other atoms' shares take in part of that weight.", "These states are calculated without spin–orbit coupling, which would split Cs 5p.", "The remaining notes are on the crystal's structure and ground state.", "The gap in r²SCAN+rVV10 is typically 20 to 30% too narrow, by our tests."], "caution": "Some of these results are doubtful; see the notes after them.", "structure": {"cell": {"a": 19.39, "b": 4.423, "c": 8.968, "beta": 103.34}, "sites": [["Cs", "4i", 0.1699, 0, 0.0729], ["Cs", "4i", 0.1754, 0, 0.6047], ["Cs", "4i", 0.4924, 0, 0.2201], ["H", "2a", 0, 0, 0], ["H", "4i", 0.3372, 0, 0.6713], ["Cl", "2c", 0, 0, 0.5], ["F", "4i", 0.3285, 0, 0.1576]], "relaxed_in": "r²SCAN+rVV10", "starting_structure": "a calculated one from the Alexandria database"}, "values": {"filled_shells": {"Cs 5p": {"electrons_per_atom": 6.0, "centre_eV": -7.99, "lower_mark_eV": -8.5, "upper_mark_eV": -7.7}, "H 1s": {"electrons_per_atom": 1.6, "centre_eV": -0.12, "lower_mark_eV": -0.7, "upper_mark_eV": 0.0}, "Cl 3p": {"electrons_per_atom": 5.8, "centre_eV": -2.57, "lower_mark_eV": -3.1, "upper_mark_eV": -2.5}, "F 2p": {"electrons_per_atom": 5.8, "centre_eV": -2.99, "lower_mark_eV": -3.1, "upper_mark_eV": -2.9}}, "shares_within_0.3_eV_of_the_valence_band_top_percent": {"H 1s": 79, "Cl 3p": 1, "F 2p": 1, "the rest": 19}, "shares_within_0.3_eV_of_the_conduction_band_bottom_percent": {"F 2p": 1, "H 1s": 1, "the rest": 98}, "shares_of_the_highest_filled_state_percent": {"H 1s": 86, "F 2p": 1, "Cl 3p": 1, "the rest": 12}, "shares_of_the_lowest_empty_state_percent": {"the rest": 100}}, "ground_state": {"method": "r²SCAN+rVV10", "program": "our DFT code", "energy_above_hull_meV_per_atom": 34, "magnetic_order": "none"}, "notes_on_the_results": {"notes": ["The highest energy at which Cs 5p holds most of the states is −7.55 eV, and the next band begins 4.40 eV above that.", "The rest of the states lies in shells that aren't named, such as most elements' outer s, or in no orbital, as between the atoms. At the conduction-band bottom it is so large that the named shells are a poor description. Most metals' empty p shells aren't projected on, so their neighbours' counts and shares take in part of that weight."]}, "run_times": {"this_property": ["Our DFT code, r²SCAN+rVV10 single point with density of states (12 atoms, 108 k-points, 1,183-point k-mesh for the density of states): 27 s on 16 vCPUs (AMD EPYC)."]}}